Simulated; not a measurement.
{"formula": "Sb8Te9", "space_group": "R-3m", "property": "vacancy", "of": {"defect": "Sb vacancy", "charge": 0}, "method": {"name": "r²SCAN+rVV10 supercell, relaxed in a fixed cell", "program": "dft", "known_error": "In 25 pure metals the vacancy's energy was 0.3 eV from the measured one on average and up to 1.1 eV off; no alloy or metallic compound was checked, and of magnetic compounds only two oxides, whose O vacancies were 0.3 and 0.9 eV too high."}, "notes": ["An element's sites are numbered in the order in which the structure lists them.", "The values leave out spin–orbit coupling."], "caution": "The crystal's structure or ground state is in some doubt; see the notes after the results.", "values": {"formation_energy_with_its_atom_put_in_its_element_eV": null, "element_as": null, "change_of_net_moment_muB": null}, "structure": {"cell": {"a": 4.293, "c": 103.94}, "sites": [["Sb", "6c", 0, 0, 0.1179], ["Sb", "6c", 0, 0, 0.174], ["Sb", "6c", 0, 0, 0.3523], ["Sb", "6c", 0, 0, 0.4133], ["Te", "3a", 0, 0, 0], ["Te", "6c", 0, 0, 0.0637], ["Te", "6c", 0, 0, 0.2343], ["Te", "6c", 0, 0, 0.2981], ["Te", "6c", 0, 0, 0.4676]], "relaxed_in": "r²SCAN+rVV10", "starting_structure": "a measured one from the Crystallography Open Database"}, "ground_state": {"method": "r²SCAN+rVV10", "program": "dft", "energy_above_hull_meV_per_atom": 0, "magnetic_order": "none"}, "notes_on_the_results": {"notes": ["Its energy isn't settled. The electrons or holes that it frees crowd the bands of so small a supercell, which can make its energy far too high. In a supercell of 136 atoms that repeats every 11.4 Å, the calculation gave 0.61 eV for the vacancy on Sb1, against rhombohedral Sb (space group R-3m). A lone vacancy's energy in this crystal may be very different, so nothing here counts as a value. A learned potential (PET-OMat) gave DFT its first guess.", "The remaining notes are on the crystal's structure and ground state.", "The ground state's bands, in r²SCAN+rVV10, touch or overlap only slightly, and that functional can close a real gap.", "Spin–orbit coupling takes the ground state's density of states at the Fermi level from 0.01 to 0.03 per eV per atom."]}, "run_times": {"this_property": ["The learned potential PET-OMat, relaxations of a supercell with a vacancy (135 atoms, 4 defect positions): 74 s on 16 vCPUs (AMD EPYC).", "r²SCAN+rVV10 relaxation in a fixed cell, 6 runs (4 k-points): from 2.8 min (135 atoms, 5 steps) to 4.2 min (135 atoms, spin-polarised, 5 steps) on 16 vCPUs (AMD EPYC), summing to 19 min.", "r²SCAN+rVV10 single point, 17 runs: from 12 s (17 atoms, 120 k-points) to 6.0 min (135 atoms, 4 k-points, spin-polarised) on 16 vCPUs (AMD EPYC), summing to 49 min.", "r²SCAN+rVV10 single point (17 atoms, 32 k-points): 24 s on 4 vCPUs (AMD EPYC).", "Together these used 18 vCPU-hours.", "Its runs, timed or not, include those on the perfect crystal, but not any shared ones behind its element's energy."]}}